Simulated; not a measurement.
{"formula": "BaCaMnSe3", "space_group": "Cmcm", "property": "magnetocrystalline anisotropy and orbital moments", "method": {"name": "r²SCAN with spin–orbit coupling, in the projected form, by second variation", "program": "dft", "known_error": "On insulators with first-row d³ or high-spin d⁵ ions in our tests, it missed the measured anisotropy by up to 0.35 meV per magnetic atom. On eight of those in the DFT code, second variation missed by up to 0.13 meV, which was half of that crystal's measured value, and gave the wrong sign for one with a tiny anisotropy. r²SCAN has no unique form for spins that can tilt. On 60 random magnets with small cells, in the DFT code but with older PAW data and coarser k-meshes, the spin–orbit part in its multicollinear form, which we trust less, differed from the projected form's by a median of 21%, and had the other sign for 6. In the projected form, second variation came within 10% of self-consistent runs for 56 of the 58 of those that had both."}, "notes": ["In the calculated order, spins are opposed in all of the Mn–Mn pairs at 4.28 Å and in none at 5.53 Å. The real crystal's pattern can be another.", "The anisotropy is for 0 K, and includes the dipolar energy. We haven't tested the orbital moments against measurements.", "An element's sites are numbered as they come in the structure.", "The remaining notes are on the crystal's structure and ground state.", "Without a U, the gap in r²SCAN+rVV10 of a compound with moments on an open d shell can be several times too narrow.", "r²SCAN+rVV10 can choose the wrong magnetic order, or give one to a crystal that really has none."], "values": {"anisotropy_constant_MJ_per_m3": 0.0084, "anisotropy_energy_meV_per_magnetic_atom": 0.0086, "easy_axis": "[1 0.11 0]", "hard_axis": "c", "direction_is_clear_of_the_known_error": false, "orbital_moments_μB": {"spins along [1 0.11 0]": {"Mn": 0.019, "Se2": 0.002}, "spins along [1 −0.82 0]": {"Mn": 0.017, "Se2": 0.002}}}, "structure": {"cell": {"a": 4.281, "b": 14.117, "c": 10.916}, "sites": [["Ba", "4c", 0, 0.2519, 0.25], ["Ca", "4a", 0, 0, 0], ["Mn", "4c", 0, 0.5313, 0.25], ["Se", "4c", 0, 0.9307, 0.25], ["Se", "8f", 0, 0.3635, 0.5675]], "relaxed_in": "r²SCAN+rVV10", "starting_structure": "a calculated one from the Open Quantum Materials Database"}, "ground_state": {"method": "r²SCAN+rVV10", "program": "dft", "energy_above_hull_meV_per_atom": 24, "magnetic_order": "antiferromagnetic"}, "notes_on_the_results": {"notes": ["Spin–orbit coupling is added to the collinear state by second variation. In r²SCAN the spin moments within atomic spheres are Mn ±4.15, Se2 ±0.04 μB. Without spin–orbit coupling, and on a rough k-mesh, the gap is about 2.1 eV.", "The easiest direction comes out as [1 0.11 0]. Spins along [1 −0.82 0] cost 0.0086 meV per magnetic atom more, and along c, the hardest, 0.1583. The barrier between the first two is K = 0.0084 MJ/m³. K is less than semilocal functionals usually miss by in an insulator, so which direction is easier isn't settled. The order has less symmetry than the crystal, and this is for the domain whose spins are reversed by the shortest step along [1 −1 0] and kept by that along [110].", "In meV per magnetic atom, the energy along [1 −0.82 0] less that along [1 0.11 0] is made of +0.0389 from spin–orbit coupling in second variation and −0.0303 from the dipolar fields between the atoms (without a sample's shape). Half the change in each element's spin–orbit energy is Ba −0.0018, Ca −0.0001, Mn +0.0115, Se +0.0275. That splits what two elements cause together equally between them, and would add up to the first part if second order were exact.", "Orbital moments are means over a site's atoms, projected on orthogonalised (Löwdin) atomic orbitals, in second variation, and positive where parallel to the atom's spin.", "The dipolar part is summed over the spin density of the run without spin–orbit coupling. It leaves out each atom's field on itself, taking an atom to be all the points that lie nearest to it.", "In its projected form, r²SCAN sees the spin density only along the direction that is being tested, so a tilt of the spins away from that direction has no exchange field.", "The finest k-mesh has 160 points, with a smearing of 0.05 eV. The directions are compared by their free energies at that smearing. The PAW data and the cutoff, of 528 eV, are the defaults of the DFT code."]}, "run_times": {"this_property": ["r²SCAN single point (24 atoms, 20 k-points, spin-polarised): 24 s on 8 vCPUs (Intel Xeon).", "NumPy and SciPy, dipolar sum over the spin density: 15 s on 8 vCPUs (Intel Xeon).", "r²SCAN single point with force-theorem magnetic anisotropy, continued from the converged state, 2 runs (24 atoms, 20 k-points, spin-polarised): 1.9 min and 6.7 min (160-point k-mesh for the non-self-consistent bands) on 8 vCPUs (Intel Xeon).", "Together these used 74 vCPU-minutes."]}}